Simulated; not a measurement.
{"formula": "LaAu5S4", "space_group": "P-1", "property": "large polarons", "method": {"name": "r²SCAN, by Fröhlich's model and Feynman's solution of it, from the band masses, the Born charges and the vibrations at Γ", "program": "dft", "known_error": "In our tests on six simple semiconductors and halides, the electrons' coupling lay within 20% of the value that follows from measurements in five (listed by Devreese, arXiv:cond-mat/0004497) and was half of it in CuCl (whose measured phonon we took from memory), and holes, edges of d or f bands and compounds of Pb, Bi or Po weren't tested."}, "notes": ["Spin–orbit coupling is left out. Where an edge is made of the levels of Au, other than s levels, it can change that carrier's mass severalfold, and the other values change with the mass.", "Masses are in electron masses, at the polar phonons' energy from each band edge, and α is the Fröhlich coupling. The model leaves out short-range forces, which can trap a carrier whatever its α.", "Here k is in the reciprocal vectors of the cell that is given.", "The remaining notes are on the crystal's structure and ground state.", "The gap in r²SCAN is typically 20 to 30% too narrow, by our tests.", "With spin–orbit coupling a gap in r²SCAN is usually too narrow, so it needn't be nearer the real one than the gap without."], "caution": "Some of these results are doubtful; see the notes after them.", "structure": {"cell": {"a": 4.51, "b": 7.112, "c": 7.604, "alpha": 74.98, "beta": 88.55, "gamma": 86.12}, "sites": [["La", "1a", 0, 0, 0], ["Au", "1b", 0, 0, 0.5], ["Au", "2i", 0.1697, 0.5159, 0.7952], ["Au", "2i", 0.4412, 0.2674, 0.5114], ["S", "2i", 0.1875, 0.2289, 0.2496], ["S", "2i", 0.4939, 0.2425, 0.8207]], "relaxed_in": "r²SCAN", "starting_structure": "a calculated one from the Alexandria database"}, "values": {"electron_frohlich_coupling": null, "electron_polaron_binding_meV": null, "electron_polaron_mass_m_e": null, "hole_frohlich_coupling": null, "hole_polaron_binding_meV": null, "hole_polaron_mass_m_e": null, "mean_longitudinal_polar_phonon_meV": null}, "ground_state": {"method": "r²SCAN", "program": "dft", "energy_above_hull_meV_per_atom": 89, "magnetic_order": "none"}, "notes_on_the_results": {"notes": ["A polar vibration is so soft that the coupling depends on small errors in the forces. The lowest polar one lies at 32 cm⁻¹, and its kinetic energy is 58% La, 31% Au and 11% S. Adding (2.5 meV)² to the square of each vibration's energy changes the coupling by more than our limit of 8%.", "ε∞ is 8.88 and ε₀ is 18.5, and 1/ε∞ − 1/ε₀, as a mean over directions, is 0.0578. The longitudinal polar modes that screen most lie between 5 and 42 meV. One mean stands for them only roughly. Of all this, only ε∞ counts as a value.", "Electrons, at a point near k = (0.44, 0.27, −0.33): the conductivity mass is 0.38, and α uses ⟨√m⟩² = 0.41. Summed over the polar modes, α is 1.19, and with a mean phonon of 15 meV the length √(ħ/2mω) is 25.0 Å. The polaron is bound by 17.9 meV, and its mass is 0.49. With the band's anisotropy, the coupling is taken to add to the polaron's mass as α = 1.33 would in a round band. By direction and band, the masses run from about 0.28 to 0.98 or more, so one mass stands for them only roughly. Another valley at Γ, 0.09 eV further from the gap, is left out. None of these numbers for the electrons counts as a value, since they rest on that soft vibration.", "Holes, at a point near k = (0.04, 0.47, 0.17): the conductivity mass is 0.77, and α uses ⟨√m⟩² = 0.89. Summed over the polar modes, α is 1.84, and with a mean phonon of 14 meV the length √(ħ/2mω) is 17.4 Å. The polaron is bound by 26.7 meV, and its mass is 1.1. With the band's anisotropy, the coupling is taken to add to the polaron's mass as α = 2.10 would in a round band. By direction and band, the masses run from about 0.42 to 2.8 or more, so one mass stands for them only roughly. None of these numbers for the holes counts as a value, since they rest on that soft vibration, and since in r²SCAN another valley at the zone-boundary point k = (0, 0.5, 0.5), or a flat stretch of the band, lies within 0.05 eV of their edge, and the model leaves that out.", "With so narrow a calculated gap, ε∞ and a light band's mass can be far off, and the polarons' values with them."]}, "run_times": {"this_property": ["r²SCAN DFPT Γ-point phonons, permittivity and Born charges with their ground state (10 atoms, 96 k-points, further k-points of its own for the field's response): 2.7 min on 16 vCPUs (Intel Xeon).", "r²SCAN single point with band energies, 2 runs (10 atoms, 45 k-points, bands at 393 k-points): 16 to 39 s each on 16 vCPUs (Intel Xeon).", "r²SCAN single point with band energies, 7 runs (10 atoms, 45 k-points): from 8 s (bands at 1 k-point) to 15 s (bands at 7 k-points) on 4 vCPUs (Intel Xeon), summing to 75 s.", "Together these used 63 vCPU-minutes."]}}